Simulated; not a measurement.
{"material": "amorphous Ag₁₀Se₉₀", "family": "selector and phase-change alloys", "design": {"base": "Se", "second": "Ag", "second_percent": 10, "third": null, "third_percent": 0, "fourth": null, "fourth_percent": 0}, "nominal_atomic_percent": {"Ag": 10.0, "Se": 90.0}, "method": "One cell of this glass, which learned potentials quenched from the melt and DFT then relaxed. One cell's values scatter about the glass's. The melts were cooled under a load, which was chosen to bring six trial glasses near their measured densities. So fast a quench leaves more disorder than a real glass has, and the composition may really crystallise or unmix. VASP then calculated the cells in r²SCAN+rVV10 at one k-point, without spin. A cell counts as relaxed if no force is over 0.15 eV/Å. A learned potential proposes how the ions follow a strain or a field, and directions in which it slides are pinned. That can leave one cell's modulus a fifth too high. The moduli are Voigt's averages, an upper bound. Neighbours are counted within 0.4 Å of the sum of their covalent radii but not across four-membered rings, and their means are over the atoms. The mean bond length averages each kind of bond's median. The formation energy is from the elements' crystals and molecules, whose runs had their own cutoff and k-meshes, with no correction. The electrons' responses are plain r²SCAN's. The spectrum is of independent electrons on a finer mesh, with the empty bands raised by HSE06's shift. Tauc's line is fitted where α is 100,000 to 400,000 per cm. The index is at 1550 nm, from that spectrum alone. The index leaves out the defects' absorption, below the Tauc gap or under 0.25 eV in r²SCAN. A nearly gapless cell's index can be a fifth from the others'.", "check_against_measurements": {"summary": "Against measurements on chalcogenide films and glasses, this method's mean error, and its root-mean-square error in a change, were: density 3% low and 4% (32 cases, and 1 with no value); Young's modulus 14% low and 20% (32 cases); index 7% high and 11% (18 cases); dielectric constant κ 4% high and 24% (8 cases, and 2 with no value); Tauc gap 22% low and 29% (27 cases). Over amorphous materials of all sorts, they were 1% high and 2% for 50 bond lengths, and 1% high and 13% for 53 coordination numbers. Between like materials the Tauc gap did no better than predicting no change. There were too few cases to judge dielectric constant κ. No formation energy or thermal conductivity was compared.", "properties": {"density": {"bar": "met", "least_change_taken_as_resolved": "10%"}, "Young's modulus": {"bar": "missed, with an error in a change of 20%, against a bar of 13% and 44% for predicting no change", "least_change_taken_as_resolved": "22%"}, "refractive index": {"bar": "missed, with an error in a change of 11%, against a bar of 3.5% and 22% for predicting no change", "least_change_taken_as_resolved": "13%"}, "mean bond length": {"bar": "missed, with an error in a change of 2.7% among films, against a bar of 2% and 22% for predicting no change", "least_change_taken_as_resolved": "4%"}, "mean coordination number": {"bar": "missed, with an error in a change of 13% (15% among films), against a bar of 10% and 69% for predicting no change", "least_change_taken_as_resolved": "17%"}}, "failed": {"Tauc gap, between like materials": "an error in a change of 29%, against a bar of 9% and 24% for predicting no change"}}, "atoms_in_the_cell": {"Ag": 10, "Se": 90}, "density_g_per_cm3": 4.967, "youngs_modulus_gpa": 20.892, "mean_coordination": 2.5, "mean_bond_length_angstrom": 2.459, "formation_energy_ev_per_atom": 0.087, "refractive_index": 3.48, "tauc_gap_ev": 0.891, "bulk_modulus_gpa": 18.01, "shear_modulus_gpa": 7.994, "hse06_gap_between_levels_at_gamma_ev": 0.276, "failures": ["It gave no response to a field. Its gap in r²SCAN is under 0.25 eV, which is too narrow for a finite field."], "structure_from_the_learned_potential": {"cubic_cell_side_angstrom": 13.883, "positions_angstrom": {"Ag": [[9.212, 4.118, 6.821], [13.883, 13.175, 2.115], [0.794, 11.956, 13.447], [0.929, 13.228, 7.642], [5.553, 12.9, 13.101], [13.816, 1.85, 13.622], [2.472, 4.876, 13.514], [3.705, 12.668, 4.495], [11.493, 1.201, 9.318], [9.759, 6.686, 4.47]], "Se": [[11.358, 10.869, 13.875], [5.68, 10.23, 13.408], [13.066, 9.128, 4.76], [3.329, 6.091, 9.292], [1.876, 5.829, 3.468], [12.552, 5.369, 0.632], [5.774, 12.493, 8.903], [5.066, 6.755, 1.048], [6.317, 13.424, 1.807], [13.065, 8.749, 2.454], [1.73, 6.155, 11.119], [11.118, 5.783, 6.529], [10.943, 4.772, 10.177], [13.531, 12.77, 4.797], [0.019, 5.672, 4.918], [9.888, 11.697, 10.473], [6.412, 3.598, 10.497], [3.036, 13.499, 13.033], [7.681, 7.998, 7.357], [2.988, 7.747, 6.263], [2.578, 13.578, 10.742], [4.342, 2.833, 1.394], [11.756, 6.7, 2.413], [4.218, 11.187, 7.755], [7.409, 11.87, 5.328], [5.192, 4.657, 13.826], [1.673, 1.914, 4.127], [6.55, 7.199, 10.674], [13.251, 13.657, 12.095], [11.416, 12.395, 8.868], [1.274, 10.893, 1.836], [11.806, 11.048, 5.124], [8.395, 4.996, 12.912], [8.034, 10.37, 13.598], [0.921, 9.724, 11.918], [13.025, 7.757, 9.086], [11.993, 1.004, 1.528], [7.618, 6.167, 8.819], [10.902, 7.538, 8.093], [6.001, 2.441, 8.53], [9.007, 0.247, 7.091], [3.444, 0.686, 7.261], [6.513, 7.251, 5.398], [3.471, 11.789, 2.032], [3.846, 1.332, 5.022], [0.968, 4.725, 6.847], [1.891, 2.587, 11.96], [11.799, 2.915, 11.402], [5.79, 1.882, 11.983], [0.094, 1.578, 8.566], [8.387, 8.037, 13.7], [0.844, 4.081, 10.45], [13.391, 2.81, 6.692], [4.626, 7.98, 9.592], [9.689, 1.854, 12.021], [10.07, 2.48, 4.368], [8.582, 13.347, 1.24], [7.166, 0.407, 5.45], [9.125, 4.564, 3.026], [11.593, 9.352, 12.062], [4.7, 6.072, 6.198], [4.987, 9.998, 1.826], [0.468, 3.98, 1.209], [13.658, 11.508, 9.4], [2.034, 7.389, 0.555], [0.098, 9.596, 7.996], [9.116, 2.094, 8.547], [6.817, 3.592, 5.916], [10.977, 0.406, 5.81], [3.622, 2.68, 8.452], [9.861, 12.271, 2.919], [10.26, 6.125, 11.942], [8.64, 10.166, 9.088], [11.116, 13.014, 12.896], [2.638, 11.295, 10.183], [7.237, 7.387, 1.76], [2.142, 1.089, 2.004], [9.23, 9.197, 4.876], [6.21, 1.919, 2.515], [6.869, 4.411, 3.692], [12.13, 2.629, 3.25], [5.337, 10.865, 5.508], [6.643, 10.679, 10.127], [2.62, 8.02, 3.982], [7.257, 0.13, 11.515], [9.244, 3.082, 0.103], [1.529, 11.695, 5.669], [13.374, 8.121, 13.074], [9.409, 9.938, 2.673], [2.923, 8.7, 12.739]]}}, "structure_relaxed_by_dft": {"cubic_cell_side_angstrom": 13.988, "positions_angstrom": {"Ag": [[9.208, 4.335, 6.799], [0.006, 13.277, 2.231], [0.699, 11.978, 13.6], [0.962, 13.458, 7.383], [5.545, 12.983, 13.381], [13.873, 1.861, 13.808], [2.446, 4.993, 13.798], [3.796, 12.733, 4.573], [11.609, 1.357, 9.251], [9.941, 6.698, 4.526]], "Se": [[11.359, 10.945, 13.972], [5.57, 10.278, 13.499], [13.178, 9.004, 4.786], [3.425, 6.18, 9.465], [2.134, 5.885, 3.501], [12.709, 5.34, 0.532], [5.855, 12.579, 8.994], [5.107, 6.82, 1.076], [6.277, 13.561, 1.926], [13.268, 8.617, 2.485], [1.866, 6.136, 11.359], [11.297, 5.79, 6.596], [11.063, 4.801, 10.305], [13.558, 12.732, 4.952], [0.176, 5.748, 4.801], [10.088, 11.994, 10.267], [6.258, 3.601, 10.62], [2.968, 13.476, 13.186], [7.874, 8.038, 7.408], [3.076, 7.815, 6.371], [2.7, 13.566, 10.877], [4.435, 2.944, 1.417], [11.735, 6.737, 2.158], [4.264, 11.249, 7.889], [7.48, 11.966, 5.334], [5.196, 4.706, 13.934], [1.816, 1.952, 4.213], [6.799, 7.208, 10.734], [13.262, 13.793, 12.342], [11.656, 12.633, 8.68], [1.221, 10.981, 1.919], [11.788, 10.844, 5.131], [8.442, 5.01, 12.953], [7.928, 10.435, 13.701], [0.81, 9.829, 11.951], [13.256, 7.908, 9.087], [12.169, 1.038, 1.587], [7.758, 6.156, 8.813], [11.127, 7.584, 8.146], [5.894, 2.528, 8.585], [9.075, 0.264, 7.096], [3.452, 0.546, 7.397], [6.597, 7.336, 5.491], [3.424, 11.894, 2.099], [3.921, 1.293, 5.167], [1.008, 4.894, 6.83], [1.784, 2.52, 12.14], [11.811, 2.854, 11.457], [5.655, 1.859, 12.083], [0.13, 1.625, 8.476], [8.378, 8.113, 13.829], [0.86, 4.103, 10.676], [13.309, 3.175, 6.962], [4.794, 8.006, 9.829], [9.655, 1.796, 12.042], [10.142, 2.572, 4.318], [8.588, 13.438, 1.351], [7.216, 0.353, 5.422], [9.169, 4.68, 3.021], [11.568, 9.534, 12.054], [4.826, 6.153, 6.373], [4.904, 10.067, 1.825], [0.503, 3.911, 1.258], [13.849, 11.656, 9.238], [1.986, 7.56, 0.57], [0.223, 9.704, 7.893], [9.223, 2.147, 8.487], [6.884, 3.655, 5.935], [10.989, 0.446, 5.735], [3.494, 2.576, 8.571], [9.792, 12.304, 2.99], [10.39, 6.107, 12.123], [8.826, 10.339, 9.032], [11.116, 13.125, 13.122], [2.726, 11.311, 10.28], [7.283, 7.391, 1.807], [2.171, 0.99, 2.121], [9.414, 9.226, 4.861], [6.296, 2.007, 2.567], [6.911, 4.48, 3.708], [12.27, 2.677, 3.339], [5.399, 10.954, 5.626], [6.906, 10.875, 10.216], [2.804, 8.09, 4.071], [7.162, 0.127, 11.698], [9.19, 3.041, 0.001], [1.544, 11.669, 5.613], [13.286, 8.219, 12.987], [9.415, 9.935, 2.623], [2.807, 8.787, 12.792]]}}, "run_times": ["melt and quench on the learned potential PET-MAD-S 1.6 (with VASP's single points, to correct its pressure), 6 runs (100 atoms): 10,855 to 11,114 s each on 4 vCPUs (AMD EPYC).", "r²SCAN+rVV10 relaxation in VASP, 6 runs (100 atoms): 576 to 2,999 s each on 16 vCPUs (AMD EPYC, Intel Xeon).", "r²SCAN response to a field in VASP, 2 runs (100 atoms): 4,878 to 5,591 s each on 16 vCPUs (AMD EPYC).", "r²SCAN+rVV10 force constants in VASP, 2 runs (100 atoms): 711 to 842 s each on 16 vCPUs (AMD EPYC).", "r²SCAN+rVV10 elastic constants in VASP, 6 runs (100 atoms): 849 to 2,497 s each on 16 vCPUs (AMD EPYC, Intel Xeon).", "HSE06 levels in VASP, 4 runs (100 atoms): 182 to 420 s each on 16 vCPUs (AMD EPYC, Intel Xeon).", "r²SCAN optical spectrum in VASP, 4 runs (100 atoms): 554 to 1,433 s each on 16 vCPUs (AMD EPYC, Intel Xeon).", "r²SCAN response to a field in VASP, with no result, 2 runs: 93 to 112 s each on 16 vCPUs (AMD EPYC)."]}